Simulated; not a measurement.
{"guest": "O", "face": "Mo₃Si(110)", "about": "O on the face and between the atoms under it. That bears on whether it gathers at the face of a growing film of Mo3Si, or is buried in it. The face was cut from the crystal with a = 4.89 Å, with Si outermost.", "coverage": "1 O atom in the cell, or 1.5 on each nm²", "method": "Plane-wave PAW DFT in VASP 6.6.1, with its usual datasets at 450 eV. rev-vdW-DF2 made the structures, from the proposals of the learned potential PET-MAD. RPBE, BEEF-vdW and r²SCAN+rVV10 are single points on those, with all lengths scaled to each one's own lattice. The face is an ideal one, in a small cell with no other defect, and energies are electronic unless they say otherwise. The slab is Mo36Si16, 10.1 Å thick with its lowest 16 atoms held, in a cell of 0.68 nm² by 23.9 Å. Its k-mesh is 3×3 for structures and 4×4 shifted for energies, which are extrapolated from a Gaussian smearing of 0.2 eV, and have a dipole correction. The slab's runs have no spin, and each state was tested for a magnet from one start in rev-vdW-DF2. Against rev-vdW-DF2's, lengths are +0.8% in RPBE, +0.4% in BEEF-vdW, -0.2% in r²SCAN+rVV10. A depth is measured from the surface that a ball of radius 4 Å traces as it rolls over the film's nuclei. An atom is on the face where that is negative, shallow down to 2.15 Å, and deep from there to 4.3 Å.", "search": "PET-MAD relaxed 210 starts of the atom, on the face and under it, and found 22 minima that leave the other atoms on their sites. DFT relaxed the lowest few of each zone, and also started in up to three shallow holes where PET-MAD has no minimum. A zone's state is the lowest that ended there. Any structure in which whole planes of the film had slid was set aside, even if lower, since these values are for the unfaulted film. PET-MAD then tried 37 bands between near minima, and 48 pushes of the atom. A top is the highest saddle that DFT converged on the lowest route that was found between two states, and was followed down on both sides. A route may begin at any site on the face whose depth is less than −0.8 Å, since moves along the face are taken to be easier. A lower state or route may exist, and a hop this near the face needn't have the bulk's barrier.", "known_errors": ["Our check against measurements, mostly quoted ones, had only lone atoms in pure metals, with no halogen and only two on a lattice site. It added the interstitials' zero-point energies. For the deepest H's energy against the enthalpy of solution in the bulk, in 14 cases (H), rev-vdW-DF2 was off by a mean 0.11 eV (24% of their mean size), and by 21% in the changes between them, which met our mark. The first figure is 42% in RPBE, 52% in BEEF-vdW and 23% in r²SCAN+rVV10. For the face's state against the deepest, beside the enthalpy of segregation, in 15 cases (C, S, Si and H), rev-vdW-DF2 was off by a mean 0.29 eV (23% of their mean size), and by 56% in the changes between them, which missed our mark. The first figure is 25% in RPBE, 25% in BEEF-vdW and 30% in r²SCAN+rVV10. Those on a lattice site were off by 0.70 eV (50%) and 0.75 eV (79%), against measurements that we had marked beforehand as weak.", "For the barriers against measured ones, most of which are of diffusion in the bulk and were set beside the inner hop's, in 15 cases (C, H, N and O), rev-vdW-DF2 was off by a mean 0.24 eV (18% of their mean size), and by 34% in the changes between them, which missed our mark. The first figure is 17% in RPBE, 19% in BEEF-vdW and 19% in r²SCAN+rVV10.", "In random samples, the differences between a case's states and tops moved by a mean 0.01 eV (1% of their mean size) and at most 0.10 eV, in 174 cases, with two more k-points each way in rev-vdW-DF2. Lone atoms' formation energies then moved by a mean 0.01 eV (1% of their mean size) and at most 0.14 eV, in 171 cases. The Bader charges' grid wasn't tested.", "Our DFT code, a second code with its own datasets, differed on the energies between states and tops by a mean 0.02 eV (1% of their mean size) and at most 0.14 eV, in 122 cases, and in r²SCAN+rVV10 by a mean 0.02 eV (1% of their mean size) and at most 0.15 eV, in 122 cases. It didn't repeat the formation energies.", "On lattice sites, a larger slab moved those differences in rev-vdW-DF2 by a mean 0.11 eV (13% of their mean size) and at most 0.53 eV, in 18 cases, and the formation energies by a mean 0.09 eV (5% of their mean size) and at most 0.59 eV, in 20 cases.", "Between the atoms, a larger slab moved those differences in rev-vdW-DF2 by a mean 0.08 eV (4% of their mean size) and at most 0.37 eV, in 9 cases, and the formation energies by a mean 0.05 eV (4% of their mean size) and at most 0.20 eV, in 9 cases.", "With three times the starts, on the same potential, 1 of 119 states and 1 of 15 tops were new or over 0.05 eV lower."], "states": {"on the face": {"formation_energy_eV": {"from": "H2O less H2, in the gas", "rev-vdW-DF2": -0.69, "RPBE": -0.29, "BEEF-vdW": -0.55, "r²SCAN+rVV10": -0.64, "range": "0.40 eV, 74% of their mean size", "signs": "agree"}, "in_rev-vdW-DF2": {"depth_Å": -1.44, "height_over_the_clean_face's_outermost_atoms_Å": 0.91, "nearest_neighbours_Å": {"Si": [1.71], "Mo": [2.13]}, "bader_charge_e": -1.32, "largest_move_of_a_film_atom_Å": 0.18, "strain_energy_of_the_film_without_its_guests_on_the_structures_mesh_eV": 0.16, "wavenumbers_cm-1": "248 361 591", "it_and_its_neighbours_Å": "O 0.00 0.00 0.91; Si -1.44 -0.17 0.02; Mo 0.69 1.41 -0.53"}}, "shallow": {"formation_energy_eV": {"from": "H2O less H2, in the gas", "rev-vdW-DF2": 2.1, "RPBE": 2.76, "BEEF-vdW": 2.46, "r²SCAN+rVV10": 2.48, "range": "0.66 eV, 27% of their mean size", "signs": "agree"}, "energy_over_that_on_the_face_eV": {"rev-vdW-DF2": 2.79, "RPBE": 3.05, "BEEF-vdW": 3.0, "r²SCAN+rVV10": 3.12, "range": "0.33 eV, 11% of their mean size", "signs": "agree"}, "in_rev-vdW-DF2": {"depth_Å": 0.1, "height_over_the_clean_face's_outermost_atoms_Å": -0.78, "nearest_neighbours_Å": {"Mo": [1.99, 1.99, 2.07, 2.07]}, "bader_charge_e": -1.16, "largest_move_of_a_film_atom_Å": 0.46, "strain_energy_of_the_film_without_its_guests_on_the_structures_mesh_eV": 1.97, "wavenumbers_cm-1": "338 372 710", "it_and_its_neighbours_Å": "O 0.00 0.00 -0.78; Mo 1.93 0.39 -0.54; Mo -1.93 -0.41 -0.54; Mo 0.15 1.43 -2.27; Mo -0.14 -1.43 -2.27"}}, "deep": {"formation_energy_eV": {"from": "H2O less H2, in the gas", "rev-vdW-DF2": 2.31, "RPBE": 2.9, "BEEF-vdW": 2.61, "r²SCAN+rVV10": 2.5, "range": "0.59 eV, 23% of their mean size", "signs": "agree"}, "energy_over_that_on_the_face_eV": {"rev-vdW-DF2": 3.0, "RPBE": 3.19, "BEEF-vdW": 3.15, "r²SCAN+rVV10": 3.14, "range": "0.19 eV, 6% of their mean size", "signs": "agree"}, "in_rev-vdW-DF2": {"depth_Å": 2.96, "height_over_the_clean_face's_outermost_atoms_Å": -3.56, "nearest_neighbours_Å": {"Si": [1.7], "Mo": [2.02, 2.03, 2.03]}, "bader_charge_e": -1.42, "largest_move_of_a_film_atom_Å": 0.43, "strain_energy_of_the_film_without_its_guests_on_the_structures_mesh_eV": 1.37, "wavenumbers_cm-1": "456 566 664", "it_and_its_neighbours_Å": "O 0.00 0.00 -3.56; Si -0.38 -1.56 -3.00; Mo 0.32 1.47 -2.20; Mo -1.10 0.82 -5.06; Mo 1.93 0.34 -4.12"}}}, "barriers": {"rates": "By transition-state theory for one atom, at kT/h over the highest in free energy of the top and the two states, with no tunnelling or count of equivalent paths. Only that atom vibrates, harmonically and as in rev-vdW-DF2, with modes under 50 cm⁻¹ raised to that. At a top it has the two modes across its own motion.", "°C": [200, 300, 400], "from the face to the shallow state": {"route": "PET-MAD had no route, so DFT searched from the straight line between the buried state and a near site on the face.", "inward": {"barrier_eV": {"rev-vdW-DF2": 2.84, "RPBE": 3.09, "BEEF-vdW": 3.03, "r²SCAN+rVV10": 3.18, "range": "0.34 eV, 11% of their mean size"}, "rev-vdW-DF2_zero_point_change_to_the_top_eV": -0.01, "rev-vdW-DF2_prefactor_at_300_°C_per_s": "5.0e+12", "log10_rate_constant_per_s": {"rev-vdW-DF2": [-17.5, -12.2, -8.5], "RPBE": [-20.1, -14.4, -10.3], "BEEF-vdW": [-19.5, -13.9, -9.9], "r²SCAN+rVV10": [-21.1, -15.2, -11.0], "range": [3.6, 3.0, 2.5]}}, "outward": {"barrier_eV": {"rev-vdW-DF2": 0.05, "RPBE": 0.04, "BEEF-vdW": 0.03, "r²SCAN+rVV10": 0.06, "range": "0.03 eV, of values near zero"}, "rev-vdW-DF2_zero_point_change_to_the_top_eV": -0.02, "rev-vdW-DF2_prefactor_at_300_°C_per_s": "6.8e+12", "log10_rate_constant_per_s": {"rev-vdW-DF2": [12.5, 12.6, 12.7], "RPBE": [12.6, 12.7, 12.7], "BEEF-vdW": [12.7, 12.8, 12.8], "r²SCAN+rVV10": [12.4, 12.5, 12.6], "range": [0.3, 0.3, 0.2]}}, "top_in_rev-vdW-DF2": {"depth_Å": -0.03, "height_over_the_clean_face's_outermost_atoms_Å": -0.62, "nearest_neighbours_Å": {"Mo": [1.98, 1.99, 2.06, 2.32], "Si": [2.21]}, "bader_charge_e": -1.2, "largest_move_of_a_film_atom_Å": 0.48, "strain_energy_of_the_film_without_its_guests_on_the_structures_mesh_eV": 1.89, "wavenumbers_cm-1": "384 684", "it_and_its_neighbours_Å": "O 0.00 0.00 -0.62; Mo -1.84 -0.75 -0.54; Mo 1.99 0.00 -0.59; Mo 0.24 1.18 -2.29; Si -0.77 1.93 0.14; Mo 0.00 -1.68 -2.22"}, "minima_on_its_two_sides_in_rev-vdW-DF2": {"outer": {"is": "on the face", "depth_Å": -1.45, "eV_against_the_top_on_the_structures_mesh": -2.85}, "inner": {"is": "shallow", "depth_Å": 0.09, "eV_against_the_top_on_the_structures_mesh": -0.05}}}, "from the shallow state to the deep state": {"route": "PET-MAD's route has 6 saddles, of which DFT tried the highest 4. DFT tried the tops of 2 routes.", "inward": {"no_single_barrier_or_rate": "On PET-MAD the route passes a minimum 2.8 eV under this state, at a depth of -1.4 Å, from which it has to climb 3.5 eV. If it is that deep, it would hold the atom, and the top's height wouldn't give the time that this way takes.", "top_over_this_state_eV": {"rev-vdW-DF2": 0.72, "RPBE": 0.67, "BEEF-vdW": 0.67, "r²SCAN+rVV10": 0.57, "range": "0.15 eV, 23% of their mean size"}}, "outward": {"no_single_barrier_or_rate": "On PET-MAD the route passes a minimum 3.2 eV under this state, at a depth of -1.4 Å, from which it has to climb 2.8 eV. If it is that deep, it would hold the atom, and the top's height wouldn't give the time that this way takes.", "top_over_this_state_eV": {"rev-vdW-DF2": 0.51, "RPBE": 0.53, "BEEF-vdW": 0.52, "r²SCAN+rVV10": 0.54, "range": "0.03 eV, 6% of their mean size"}}, "top_in_rev-vdW-DF2": {"depth_Å": 2.82, "height_over_the_clean_face's_outermost_atoms_Å": -3.66, "nearest_neighbours_Å": {"Si": [1.69], "Mo": [2.02, 2.04]}, "bader_charge_e": -1.44, "largest_move_of_a_film_atom_Å": 0.46, "strain_energy_of_the_film_without_its_guests_on_the_structures_mesh_eV": 1.51, "wavenumbers_cm-1": "581 688", "it_and_its_neighbours_Å": "O 0.00 0.00 -3.66; Si 1.56 0.07 -3.03; Mo -1.00 -1.69 -4.11; Mo -1.08 1.67 -4.14"}, "minima_on_its_two_sides_in_rev-vdW-DF2": {"outer": {"is": "shallow", "depth_Å": 2.02, "eV_against_the_top_on_the_structures_mesh": -0.45}, "inner": {"is": "deep", "depth_Å": 3.27, "eV_against_the_top_on_the_structures_mesh": -0.19}}}}, "run_times": ["rev-vdW-DF2 single points on a crystal at several volumes in VASP (8 atoms): 710 s on 16 vCPUs (AMD EPYC).", "RPBE single points on a crystal at several volumes in VASP (8 atoms): 120 s on 16 vCPUs (AMD EPYC).", "BEEF-vdW single points on a crystal at several volumes in VASP (8 atoms): 517 s on 16 vCPUs (Intel Xeon).", "r²SCAN+rVV10 single points on a crystal at several volumes in VASP (8 atoms): 455 s on 16 vCPUs (AMD EPYC).", "a search with the learned potential PET-MAD, 5 runs (52 to 53 atoms): 18 to 1,946 s each on 16 vCPUs (AMD EPYC, Intel Xeon).", "rev-vdW-DF2 relaxation of a slab in VASP, with the learned potential PET-MAD choosing the steps, 15 runs (52 to 53 atoms): 594 to 2,515 s each on 16 vCPUs (AMD EPYC, Intel Xeon).", "rev-vdW-DF2 single point on a slab in VASP, with Bader's charges by critic2, 9 runs (52 to 53 atoms): 476 to 909 s each on 16 vCPUs (AMD EPYC, Intel Xeon).", "RPBE, BEEF-vdW and r²SCAN+rVV10 single points on a slab in VASP, 6 runs (52 to 53 atoms): 2,436 to 4,399 s each on 16 vCPUs (AMD EPYC, Intel Xeon).", "rev-vdW-DF2 test for spin in VASP (52 atoms): 1,137 s on 16 vCPUs (AMD EPYC).", "rev-vdW-DF2 test for spin, force constants of a guest, and single point without it in VASP, 6 runs (53 atoms): 2,770 to 4,322 s each on 16 vCPUs (AMD EPYC, Intel Xeon).", "rev-vdW-DF2 band between two minima in VASP, with the learned potential PET-MAD choosing the steps, 3 runs (53 atoms): 7,839 to 8,997 s each on 32 vCPUs (AMD EPYC, Intel Xeon).", "rev-vdW-DF2 search for a saddle in VASP, with the learned potential PET-MAD choosing the steps, 5 runs (53 atoms): 928 to 2,487 s each on 16 vCPUs (AMD EPYC, Intel Xeon).", "rev-vdW-DF2 relaxations from a saddle's two sides in VASP, with the learned potential PET-MAD choosing the steps (53 atoms): 2,675 s on 16 vCPUs (AMD EPYC).", "rev-vdW-DF2 relaxation of a molecule, and its single points in four functionals, in VASP, 2 runs (2 to 3 atoms): 132 to 209 s each on 16 vCPUs (AMD EPYC)."]}